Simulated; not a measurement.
{"formula": "Ca3In2Sb4", "space_group": "Pnnm", "property": "electric field gradients and quadrupole couplings", "method": {"name": "r²SCAN+rVV10", "program": "dft", "known_error": "In our tests on 74 crystals, 83 quadrupole couplings of various elements lay typically 10% from the measured ones, and within 25% four times in five, though small ones can be far off."}, "notes": ["The gradients are for atoms at rest. Vzz is the tensor's principal value of largest size. A coupling is the size of eQVzz/h, for the isotope's tabulated quadrupole moment Q (Stone, IAEA, INDC(NDS)-0833, 2021). A site's number counts its element's sites in the structure's order.", "Spin–orbit coupling is left out, which can move the gradients at and beside In and Sb. In our tests it moved some heavy elements' by next to nothing, and Bi's in Bi₂Se₃ by over half.", "The remaining notes are on the crystal's structure and ground state.", "The ground state's two gaps alone don't show whether spin–orbit coupling has inverted the bands.", "With spin–orbit coupling a gap in r²SCAN+rVV10 is usually too narrow, unless the bands are inverted, so it needn't be nearer the real one than the gap without."], "caution": "The crystal's structure or ground state is in some doubt; see the notes after the results.", "values": {"sites": {"Ca1": {"Vzz_1e21_V_per_m2": 1.97, "asymmetry": 0.49, "isotope": "43Ca", "quadrupole_coupling_size_MHz": 1.94, "highest_NQR_line_MHz": 0.406}, "Ca2": {"Vzz_1e21_V_per_m2": 1.32, "asymmetry": 0.04, "isotope": "43Ca", "quadrupole_coupling_size_MHz": 1.3, "highest_NQR_line_MHz": 0.278}, "In": {"Vzz_1e21_V_per_m2": -3.4, "asymmetry": 0.64, "isotope": "115In", "quadrupole_coupling_size_MHz": 63.4, "highest_NQR_line_MHz": 10.2}, "Sb1": {"Vzz_1e21_V_per_m2": -19.7, "asymmetry": 0.7, "Vzz_axis": "at 87° to its shortest bond (to In)", "isotope": "121Sb", "quadrupole_coupling_size_MHz": 259, "highest_NQR_line_MHz": 72.0}, "Sb2": {"Vzz_1e21_V_per_m2": -26.0, "asymmetry": 0.33, "Vzz_axis": "along c", "isotope": "121Sb", "quadrupole_coupling_size_MHz": 341, "highest_NQR_line_MHz": 100}}}, "structure": {"cell": {"a": 6.951, "b": 17.062, "c": 4.649}, "sites": [["Ca", "2a", 0, 0, 0], ["Ca", "4g", 0.2825, 0.1939, 0], ["In", "4g", 0.1443, 0.41, 0], ["Sb", "4g", 0.2207, 0.8251, 0], ["Sb", "4g", 0.2601, 0.5711, 0]], "relaxed_in": "r²SCAN+rVV10", "starting_structure": "a calculated one from the Alexandria database"}, "ground_state": {"method": "r²SCAN+rVV10", "program": "dft", "energy_above_hull_meV_per_atom": 4, "magnetic_order": "none"}, "notes_on_the_results": {"notes": ["By Löwdin's projections, Sb1's p orbital along the axis of Vzz holds 1.49 electrons, and the two across it 1.23 each on average; Sb2's p orbital along the axis of Vzz holds 1.50 electrons, and the two across it 1.19 each on average. These counts move charge from anions to cations, so they compare only between sites with like neighbours, and to about 0.03 electron. In our tests such counts followed large changes of a gradient, but not always those of about 10%.", "The remaining notes are on the crystal's structure and ground state.", "In r²SCAN+rVV10, a gap as narrow as this crystal's is often half the real one, or less."]}, "run_times": {"this_property": ["r²SCAN+rVV10 single point with electric field gradients (18 atoms, 80 k-points): 14 s on 16 vCPUs (AMD EPYC).", "r²SCAN+rVV10 single point (18 atoms, 80 k-points): 22 s on 16 vCPUs (AMD EPYC).", "Together these used 9.6 vCPU-minutes."]}}